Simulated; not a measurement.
{"formula": "C21H13N3O2", "space_group": "P-1", "property": "refractive index and optical absorption", "method": {"name": "r²SCAN+rVV10 by independent particles, moved to HSE06's gap, without excitons, local fields, phonons or spin–orbit coupling", "program": "dft", "known_error": "In our tests on three crystals of molecules or rare-gas atoms the refractive index was 6 to 9% too high, partly because their relaxed cells are denser than the measured ones."}, "notes": ["Local fields, which are strong in a molecule or a molecular ion, would lower the index most along its bonds, and can halve the birefringence, though they hardly changed a carbonate's.", "The onsets rest on HSE06's gap, which is too narrow in such crystals, and leave out excitons, which lower a real edge and so take back much of that error, or reverse it. In our two tests, that gap lay 0.3 and 0.4 eV above the measured edge of absorption.", "Coordinates of k are in the reciprocal axes of the conventional cell."], "caution": "The crystal's structure or ground state is in some doubt; see the notes after the results.", "structure": {"cell": {"a": 7.438, "b": 10.595, "c": 11.339, "alpha": 63.12, "beta": 69.21, "gamma": 88.1}, "sites": [["C", "2i", 0.0275, 0.2689, 0.1318], ["C", "2i", 0.0149, 0.4748, 0.1711], ["C", "2i", 0.1204, 0.3933, 0.1114], ["C", "2i", 0.1836, 0.5678, 0.7471], ["C", "2i", 0.1709, 0.7714, 0.7872], ["C", "2i", 0.179, 0.1437, 0.8145], ["C", "2i", 0.1849, 0.2789, 0.57], ["C", "2i", 0.1881, 0.2843, 0.4459], ["C", "2i", 0.2077, 0.1525, 0.6778], ["C", "2i", 0.211, 0.1606, 0.4292], ["C", "2i", 0.2268, 0.012, 0.9173], ["C", "2i", 0.2385, 0.0304, 0.6584], ["C", "2i", 0.2353, 0.0353, 0.533], ["C", "2i", 0.2778, 0.6917, 0.7256], ["C", "2i", 0.2725, 0.8853, 0.2536], ["C", "2i", 0.2843, 0.8939, 0.1236], ["C", "2i", 0.3275, 0.7695, 0.3475], ["C", "2i", 0.3565, 0.7846, 0.09], ["C", "2i", 0.3716, 0.7931, 0.9555], ["C", "2i", 0.3994, 0.6612, 0.3131], ["C", "2i", 0.4166, 0.6693, 0.1846], ["H", "2i", 0.1068, 0.2053, 0.0835], ["H", "2i", 0.0845, 0.5733, 0.1535], ["H", "2i", 0.1582, 0.3697, 0.5906], ["H", "2i", 0.1697, 0.3812, 0.3626], ["H", "2i", 0.2159, 0.9699, 0.2782], ["H", "2i", 0.2134, 0.1651, 0.3312], ["H", "2i", 0.2752, 0.4263, 0.0489], ["H", "2i", 0.2641, 0.5013, 0.7036], ["H", "2i", 0.254, 0.9409, 0.5184], ["H", "2i", 0.3142, 0.7607, 0.4494], ["H", "2i", 0.4327, 0.7256, 0.6651], ["H", "2i", 0.4428, 0.5712, 0.3879], ["H", "2i", 0.4743, 0.5877, 0.1553], ["O", "2i", 0.1219, 0.2374, 0.8471], ["O", "2i", 0.4498, 0.7148, 0.9072], ["N", "2i", 0.2291, 0.0095, 0.0323], ["N", "2i", 0.2671, 0.9047, 0.7604], ["N", "2i", 0.2792, 0.9043, 0.8808]], "relaxed_in": "r²SCAN+rVV10", "starting_structure": "a measured one from the Crystallography Open Database"}, "values": {"refractive_index_at_long_wavelengths": 1.95, "electronic_permittivity": 3.82, "refractive_index_at_589_nm": 2.1, "refractive_index_at_589_nm_by_polarisation": {"at 32° from a": 1.71, "at 42° from b": 2.15, "at 12° from c": 2.39}, "birefringence_at_long_wavelengths": 0.474, "birefringence_at_589_nm": 0.679, "abbe_number": null, "onset_of_direct_absorption_at_1_per_μm_eV": 2.74, "onset_above_band_gap_eV": 0.07, "onset_of_direct_absorption_at_10_per_μm_eV": 2.74, "direct_absorption_at_589_nm_per_μm": 0, "efficiency_of_an_ideal_solar_cell_0.5_μm_thick_by_direct_absorption_percent": 7.2}, "ground_state": {"method": "r²SCAN+rVV10", "program": "dft", "energy_above_hull_meV_per_atom": 254, "magnetic_order": "none"}, "notes_on_the_results": {"notes": ["Every transition is moved up by 0.69 eV, which makes the least direct gap 2.74 eV, as in HSE06. The band gap in HSE06 is 2.68 eV, and without phonons nothing is absorbed between the two.", "The transition across r²SCAN+rVV10's least direct gap, at a point near k = (−0.31, 0.15, 0.24), is weak: its Kane energy 2|p|²/m is 0.54 eV, as a mean over polarisations. The first transition at that point whose mean Kane energy is 1 eV or more lies 1.52 eV higher. But absorption is strong just above that gap, so the transition across the least direct gap doesn't describe the edge.", "Some polarisation reaches 1 per μm at 2.74 eV, and at 3.68 eV all of them do, a spread of 0.93 eV. The first polarisation lies at 25° from c and the last at 38° from a, 67° apart. In between, the strongest absorption falls back to 0.78 per μm, at 3.46 eV.", "Up to 10 eV, the mean ε₂, smoothed by 0.1 eV, has 6 peaks, of which the lowest in energy and the most prominent are 1.5 at 3.2 eV, 2.8 at 4.4 eV, 4.5 at 5.0 eV and 4.5 at 5.8 eV.", "The mean index rises by 0.2455 from 656 to 486 nm, for an Abbe number of 4.5, which doesn't count, since the crystal absorbs at or near those wavelengths.", "Sunlight (AM1.5G) offers 4.2 mA/cm² above the band gap of 2.68 eV, of which a film 500 nm thick on a mirror, with no reflection at its front, absorbs 3.3 by direct transitions. With only the radiative loss of a perfect absorber with that gap, a film's efficiency would be 7.2%.", "The remaining notes are on the crystal's structure and ground state.", "Its volume ends 7% smaller than in the measured structure from which it began. The calculation leaves out thermal and zero-point expansion.", "In our tests on crystals of molecules, so narrow a gap in r²SCAN+rVV10 was typically 25 to 40% narrower than HSE06's, which may itself be too narrow."]}, "run_times": {"this_property": ["HSE06 single point with band energies (78 atoms, 12 k-points, bands at 5 k-points): 73 s on 32 vCPUs (Intel Xeon).", "r²SCAN+rVV10 single point with independent-particle optics (78 atoms, 36 k-points, 306 bands, k·p interpolation between the k-points): 46 s on 16 vCPUs (AMD EPYC).", "r²SCAN+rVV10 single point with independent-particle optics (78 atoms, 36 k-points, 1 k-point for the optics, 100 empty bands): 74 s on 16 vCPUs (Intel Xeon).", "Together these used 71 vCPU-minutes."]}}